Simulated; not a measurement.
{"reaction": "Ge(allyl)Me3 → GeMe3 + allyl", "what": "Loss of allyl from (allyl)trimethylgermane as a radical, in the gas", "ligands": {"allyl": "allyl", "Me": "methyl"}, "about": "Each species is calculated as one uncharged molecule in vacuum, in its lowest form found, whatever its form in a real solid, liquid or vapour. Molecules are chosen to fill series, and some have never been made.", "series": ["Loss of allyl from M(allyl)Me3 as a radical, in the gas", "Loss of X from GeMe3X as a radical, in the gas"], "method": {"program": "The DFT code, in Gaussian basis sets, with all electrons and scalar relativity (X2C).", "structures": "Shapes, conformers and spins were searched with the learned potential OrbMol-v2. The lowest few of each spin were then relaxed in PBE0-D3(BJ), which also gave the harmonic vibrations. That used x2c-TZVPPall on C and H, and the energies' basis on other atoms.", "energies": "Single points on those structures, each with a search for lower electronic states, in x2c-TZVPPall (quadruple zeta from K on) with added diffuse functions, and with no counterpoise correction. Open shells are unrestricted, and so is a singlet where that lowers it. Each species has the spin that is lowest in ωB97M-V, which is the main method. ωB97M(2) is a double hybrid.", "CCSD(T)": "On restricted Hartree–Fock orbitals, in x2c-TZVPPall, plus MP2's change on going to x2c-QZVPPall with added diffuse functions. Hf to Hg instead have cc-pwCVTZ-PP and cc-pwCVQZ-PP, with core potentials. The valence is correlated, with any shells just under it, and the rest is frozen. It isn't extrapolated to a complete basis. Where CCSD(T)'s reference wasn't Hartree–Fock's lowest determinant, both runs of MP2 kept that reference, by maximum overlap. ", "thermal_terms": "An ideal gas at 1 bar, of rigid rotors with PBE0-D3(BJ)'s unscaled harmonic vibrations. The entropy of modes under about 100 cm⁻¹ is damped by Grimme's formula. Only one conformer counts, so entropies and free energies of floppy molecules are rough. All the methods share these terms, and the spin–orbit shift.", "charges_and_bond_orders": "Intrinsic charges and spin populations come from the DFT code's own form of intrinsic atomic orbitals, and bond orders are Wiberg–Mayer indices in similar orbitals.", "spin_orbit_coupling": "Only degenerate radicals' first-order lowering is counted, from their PBE0 orbitals, or for a free atom from the DFT code's built-in PBE atom."}, "check_against_measurements": "This reaction counts as unchecked, as the check had too few cases like it. On 36 measured main-group bond enthalpies (nearly all to H, halogens or alkyls, and none of them to Ga or In), ωB97M-V is off by a mean of 10 kJ/mol (3.1%), and passes the marks that were set beforehand.", "check_of_the_search": "Of 139 random reactions that were searched again, with 2.5 times the effort and other random starts, 0 of 263 species and 2 of 32 saddles came out over 4 kJ/mol lower. The largest fall in a barrier was 41 kJ/mol (13%). The reaction enthalpies moved by a mean of 0.1 kJ/mol (0.04%). That leaves out 1 whose repeat hadn't ended.", "doubts": ["Some of these results are doubtful; see the notes after them."], "products_less_reactants": {"enthalpy_at_298_K_kJ_per_mol": {"ωB97M-V": 271.1, "PBE0-D3(BJ)": 260.0, "r²SCAN-D4": 240.9, "ωB97M(2)": 280.7, "CCSD(T)": 277.9}, "agreement": "The 5 values agree on its sign. They span 40 kJ/mol, or 15% of ωB97M-V's.", "its_parts_kJ_per_mol": {"ωB97M-V electronic energy": 283.6, "spin–orbit shift": 0.0, "PBE0-D3(BJ) zero-point energy": -14.1, "heating to 298 K": 1.6}, "PBE0-D3(BJ)_entropy_at_298_K_J_per_mol_K": 166, "ωB97M-V_Gibbs_energy_at_1_bar_kJ_per_mol": {"298 K": 222, "500 K": 186, "700 K": 151}, "D3(BJ)_dispersion's_part_of_PBE0's_value_kJ_per_mol": 13.8}, "the_broken_bond_in_PBE0-D3(BJ)": {"ligand": "allyl", "binds": "by 1 of its 3 possible donor atoms", "distances_Å": {"Ge–C": [1.976, 2.868, 3.777]}, "sum_of_those_bonds'_orders": 0.88, "relaxed_force_constant_N_per_m": 230, "ligand's_intrinsic_charge_e": -0.27, "ligand's_Bader_charge_e": -0.41, "electronic_energy_to_part_the_unrelaxed_fragments_kJ_per_mol": 334, "their_relaxation_afterwards_kJ_per_mol": {"the rest": -1, "the ligand": -61}}, "ceilings_on_the_rate": {"method": "A rough ceiling, as no path was searched: the equilibrium constant, times the rate at which the two products would rejoin if every collision of hard spheres 5 Å across did so, and at most kT/h. A barrier to rejoining, a change of spin or the need to line up makes the real rate lower, perhaps by powers of ten. It's the forward rate alone, in the high-pressure limit, so a small molecule at a reactor's pressure can be far slower, and a surface far faster. The rates aren't checked against measurements, and an error of 10 kJ/mol changes one 8-fold at 300 °C. The methods share their entropies, whose error can be tenfold too, and isn't in the spread.", "200 °C": {"log10_of_the_rate_per_s": {"ωB97M-V": -11.2, "PBE0-D3(BJ)": -10.0, "r²SCAN-D4": -7.9, "ωB97M(2)": -12.3, "CCSD(T)": -12.0}, "spread_across_methods_in_powers_of_ten": 4.4, "in_ωB97M-V": {"set_by": "the products' parting", "ΔH_kJ_per_mol": 270, "log10_of_the_prefactor_of_exp(−ΔH/RT)_per_s": 18.6}}, "300 °C": {"log10_of_the_rate_per_s": {"ωB97M-V": -6.0, "PBE0-D3(BJ)": -5.0, "r²SCAN-D4": -3.3, "ωB97M(2)": -6.9, "CCSD(T)": -6.6}, "spread_across_methods_in_powers_of_ten": 3.6, "in_ωB97M-V": {"set_by": "the products' parting", "ΔH_kJ_per_mol": 269, "log10_of_the_prefactor_of_exp(−ΔH/RT)_per_s": 18.5}}, "400 °C": {"log10_of_the_rate_per_s": {"ωB97M-V": -2.3, "PBE0-D3(BJ)": -1.5, "r²SCAN-D4": 0.0, "ωB97M(2)": -3.1, "CCSD(T)": -2.9}, "spread_across_methods_in_powers_of_ten": 3.1, "in_ωB97M-V": {"set_by": "the products' parting", "ΔH_kJ_per_mol": 268, "log10_of_the_prefactor_of_exp(−ΔH/RT)_per_s": 18.5}}}, "species": [{"species": "Ge(allyl)Me3", "name": "(allyl)trimethylgermane", "formula": "C6H14Ge", "spin": "singlet", "starts_relaxed": {"by the learned potential": 32, "by DFT, until clearly higher": 2}, "in_PBE0-D3(BJ)": {"bonds_to_the_centre": [{"ligand": "allyl", "count": 1, "binds": "by 1 of its 3 possible donor atoms", "distances_Å": {"Ge–C": [1.976, 2.868, 3.777]}, "sum_of_those_bonds'_orders": 0.88, "relaxed_force_constant_N_per_m": 230, "ligand's_intrinsic_charge_e": -0.27}, {"ligand": "Me", "count": 3, "distances_Å": {"Ge–C": 1.951}, "bond_order": 0.91, "relaxed_force_constant_N_per_m": 257, "ligand's_intrinsic_charge_e": -0.25}], "angles_degrees": {"C–Ge–C": [110], "C–Ge–allyl": [108, 109]}, "centre's_charge_e": {"intrinsic": 1.02, "Bader": 1.6}, "dipole_moment_D": 0.75, "highest_filled_level_eV": -6.72, "orbital_gap_eV": 6.46, "zero_point_energy_kJ_per_mol": 473.0, "entropy_at_298_K_J_per_mol_K": 446, "strongest_harmonic_infrared_bands_[cm⁻¹,km/mol]": [[609, 52], [839, 149], [925, 49], [3054, 42], [3144, 71]], "atoms_Å": "Ge 0.000 0.000 0.000; C -0.300 -1.924 -0.337; C -0.548 -2.659 0.926; C -1.733 -3.064 1.369; H -1.150 -2.008 -1.019; H 0.587 -2.303 -0.851; H 0.325 -2.840 1.550; H -2.637 -2.912 0.789; H -1.837 -3.566 2.323; C 1.434 0.209 1.306; H 1.631 1.267 1.484; H 1.157 -0.253 2.255; H 2.353 -0.256 0.948; C -1.653 0.765 0.690; H -1.501 1.804 0.986; H -1.991 0.200 1.559; H -2.435 0.733 -0.070; C 0.501 0.858 -1.680; H 0.656 1.927 -1.530; H -0.284 0.726 -2.426; H 1.424 0.427 -2.069"}}, {"species": "GeMe3", "name": "trimethylgermanium", "formula": "C3H9Ge", "spin": "doublet", "⟨S²⟩_in_ωB97M-V": 0.751, "starts_relaxed": {"by the learned potential": 16, "by DFT, until clearly higher": 1}, "in_PBE0-D3(BJ)": {"bonds_to_the_centre": [{"ligand": "Me", "count": 3, "distances_Å": {"Ge–C": 1.962}, "bond_order": 0.94, "relaxed_force_constant_N_per_m": 238, "ligand's_intrinsic_charge_e": -0.24}], "angles_degrees": {"C–Ge–C": [110]}, "centre's_charge_e": {"intrinsic": 0.71, "Bader": 1.12}, "centre's_intrinsic_spin_population": 0.85, "dipole_moment_D": 0.63, "highest_filled_level_eV": -5.24, "orbital_gap_eV": 3.33, "zero_point_energy_kJ_per_mol": 285.1, "entropy_at_298_K_J_per_mol_K": 354, "strongest_harmonic_infrared_bands_[cm⁻¹,km/mol]": [[592, 64], [840, 120], [3043, 33], [3132, 24], [3158, 20]], "atoms_Å": "Ge 0.000 0.000 0.000; C 1.305 0.403 -1.408; H 0.815 0.469 -2.379; H 1.784 1.363 -1.193; H 2.074 -0.368 -1.454; C -1.364 1.409 0.058; H -0.885 2.368 0.274; H -2.096 1.201 0.838; H -1.881 1.484 -0.898; C 0.912 -0.106 1.733; H 1.391 0.853 1.950; H 1.676 -0.882 1.718; H 0.201 -0.328 2.529"}}, {"species": "allyl", "name": "allyl radical", "formula": "C3H5", "smiles": "[CH2]C=C", "spin": "doublet", "⟨S²⟩_in_ωB97M-V": 0.783}], "notes_on_the_results": {"doubts": ["The DFT code warned of allyl in CCSD(T) (reference not lowest), so that method's value is less sure."]}, "run_times": ["search over shapes, conformers and spins, with the learned potential OrbMol-v2, 3 runs (8 to 21 atoms): 24 to 176 s each on 4 vCPUs (AMD EPYC).", "PBE0-D3(BJ) relaxations and vibrations, in the DFT code (21 atoms): 274 s on 8 vCPUs (AMD EPYC).", "single points in four functionals, with PBE0's charges and bond orders, in the DFT code (21 atoms): 116 s on 8 vCPUs (AMD EPYC).", "PBE0-D3(BJ) relaxations and vibrations, in the DFT code, 2 runs (8 to 13 atoms): 36 to 67 s each on 4 vCPUs (AMD EPYC).", "single points in four functionals, with PBE0's charges and bond orders, in the DFT code, 2 runs (8 to 13 atoms): 14 to 63 s each on 4 vCPUs (AMD EPYC).", "CCSD(T) in a triple-zeta basis, and MP2 in a quadruple-zeta one, in the DFT code, 2 runs (13 to 21 atoms): 96 to 517 s each on 16 vCPUs (AMD EPYC).", "CCSD(T) in a triple-zeta basis, and MP2 in a quadruple-zeta one, in the DFT code, 2 runs (8 atoms): 27 to 34 s each on 8 vCPUs (AMD EPYC).", "PBE0-D3(BJ) single points of the two unrelaxed fragments, in the DFT code (13 atoms): 7 s on 4 vCPUs (AMD EPYC)."]}